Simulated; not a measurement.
{"step": "Cu(hfac)(cod)* → Cu(cyclo[CH2CH2CHCHCH2CHCHCH])(hfac)* + H*", "covered_by": "hfac*, 3 in the cell, or 1.6 a nm²", "abbreviations": {"cod": "1,5-cyclooctadiene, C8H12", "hfac": "hexafluoroacetylacetonate, C5HO2F6"}, "face": "θ-CuAl₂(001)", "about": "Part of a network of reactions for the thermal atomic layer deposition of CuAl2 on itself. The slab was cut from the crystal at rev-vdW-DF2's lattice (a = 6.044, c = 4.870 Å), and is 7.1 Å thick, with its lowest 55% of atoms held and Al outermost. In rev-vdW-DF2 it had the lowest surface energy of 29 endings of 9 low-index faces that aren't polar, each in its smallest cell, at chemical potentials midway between those of the film's equilibria with its two neighbouring solids. In rev-vdW-DF2's tests of this slab with Cl, CO and an adatom, a finer k-mesh than the energies' moved an energy of adsorption by up to 0.07 eV (5.8%), a wider cell (where the site was the same) by 0.02 eV (1.8%), and more held layers by 0.10 eV (8.0%), where the percentages are of those energies' mean size. The film is taken to be this form of the crystal, though it may grow in another, or be amorphous.", "method": "Plane-wave PAW DFT in our DFT code. rev-vdW-DF2 made the structures and vibrations, from starts that learned potentials proposed, and r²SCAN+rVV10, optB88-vdW and RPBE are single points on those structures. optB88-vdW is close kin to rev-vdW-DF2, so their agreement shows little. RPBE has no dispersion, so it binds large fragments too weakly, to the slab and to each other. A star marks what is adsorbed. Energies are electronic, with no zero-point energy unless they say so. PET-MAD ran with D3 dispersion. The slab is Al80Cu30, with its lowest 60 atoms held, in a cell of 1.83 nm² by 27.5 Å, with a dipole correction. Its k-mesh is 2×2 shifted for structures and 3×3 for energies, which are extrapolated from a Gaussian smearing of 0.2 eV. Each energy had a search for lower electronic states. rev-vdW-DF2's also tested for a magnet, and the other methods have spin only where it found one. In a bond or a structure the slab's atoms are marked (s) and the layer's (l), and z is from the slab's highest atom under the layer alone. Atoms count as bonded within 1.22 times the sum of their covalent radii plus 0.1 Å, and hollows of different stacking aren't told apart. Wavenumbers are with the slab held still, so by the reduced mass the stretch of a bond to one of its atoms is too low, by up to about half where that atom is much the lighter. The layer is held still too, so the stretch of a heavy atom's bond to one of its light atoms can be several times too low. The layer's copies are spectators, and whatever the equation names is added to them. Every structure has that same count, which stay whole on the slab but are arranged anew, and its energy is taken against the layer alone, as its own search arranged it, which needn't be the lowest way. What is added can squeeze the spectators into the rest of a small cell, which can cost more than on a wide face at this coverage. Only a metal atom that is added, bare or in a complex, may bond to spectators, and not if one of its ligands is their like. Any other bond to one counts as another species, and so as another step. Whether such a layer would form, or last at a process's temperature, isn't tested here. Each reactant and product is at its lowest found, in a cell of its own with the whole layer. But Cu(hfac)(cod)* was sought by landing the free molecule, so a lower form may lie behind a barrier. A path may pass through such a form, and the values still count from the given one.", "the_layer_alone_in_rev-vdW-DF2": {"copies_by_their_bonds": {"C to 1 Al; O to 1 Al; O to 2 Al": 1, "C to 1 Al; O to 2 Al (×2)": 1, "C to 1 Al (×2); C to 2 Al; O to 2 Al (×2)": 1}, "it_rebuilds_the_face": "It moves atoms of the slab by up to about 1.0 Å."}, "search": "The learned potential PET-MAD began 18 scans and 40 guesses with the bonds half made, tried tops in 80 further arrangements of the spectators, and refined the lowest. Another search began from a low pose of Cu(hfac)(cod)* that DFT had relaxed. DFT tried only the lowest few paths, and a lower one may exist. Moves between sites, of the spectators too, are taken to be faster than the step.", "known_errors": ["Against 15 barriers of small molecules on Ru, Rh, Ir and NiAl, derived from measurements (three are those of functionals that match molecular beams, one of them RPBE), the mean absolute error was 0.41 eV (46% of the mean size) in rev-vdW-DF2, 0.50 (55%) in r²SCAN+rVV10, 0.35 (39%) in optB88-vdW and 0.16 (18%) in RPBE. On average rev-vdW-DF2 put the 7 from the gas 0.56 eV (77%) too low, the 5 splittings on the surface 0.29 eV (31%) too low and the 3 recombinations 0.28 eV (22%) too high. In rev-vdW-DF2, 29 differences between them of over 0.2 eV (0.87 on average) were 58% off, and 86% had the right sign. So rev-vdW-DF2 missed our pass mark (0.2 eV and 25%, with differences under 50% off and 85% right in sign). RPBE met it. Trends between faces are barely tested. No measured case had a halogen, a precursor or a large ligand, or was on Mo or a silicide.", "In all 26 whole reactions that were checked against tabulated enthalpies (of metal halides, carbonyls and RuO₄), all four methods put the way from the gaseous precursor to the film too far uphill, by a mean 1.6 to 1.9 eV a molecule (47% to 57% of the mean size). Their spread doesn't show this error, and how it's shared among the steps is unknown.", "That check is of clean faces. Among spectators only two values were checked, water's binding among O on Ru and CO's barrier to burning among O on Rh (with 0.44 of a layer, against the measured 0.5), and the mean absolute error was 0.18 eV (20% of the mean size) in rev-vdW-DF2, 0.33 (37%) in r²SCAN+rVV10, 0.18 (21%) in optB88-vdW and 0.27 (30%) in RPBE. These are too few for a pass.", "A lower arrangement may exist. A fragment that is no step's reactant has seldom had such a start.", "Of 161 random states and tops on covered faces, a search twice as long from another seed found one lower by over 0.1 eV for 29 (18%), by 1.12 eV at most, and only a higher one for 25. It found one for 1 of the 2 that had none.", "In 14 random cases with no spin in the narrower cells, VASP's r²SCAN+rVV10 gave the saddles' heights over their two ends within 0.008 eV of this program's on average (1.0% of their mean size), and 0.04 eV at worst."], "outcome": "The top is a saddle that was converged on DFT's forces, with a negative curvature along its mode. DFT relaxations from its two sides gave the structures before and after it. Those could stop at 0.05 eV/Å, so either may be a shelf and no true minimum.", "top_above_the_reactants_eV": {"covered": {"rev-vdW-DF2": 1.83, "r²SCAN+rVV10": 2.0, "optB88-vdW": 1.74, "RPBE": 2.4, "range": "0.66 eV, 33% of their mean size (0.26 eV without RPBE)"}}, "top_above_the_free_molecule_eV": {"covered": {"rev-vdW-DF2": -0.7, "r²SCAN+rVV10": -0.91, "optB88-vdW": -1.3, "RPBE": 2.79, "range": "4.09 eV, 287% of their mean size (0.60 eV without RPBE)", "signs": "differ, but only by RPBE's"}, "clean": {"r²SCAN+rVV10": -1.77, "optB88-vdW": -2.22, "RPBE": 0.27}}, "rise_of_the_top_from_the_clean_face_eV": {"r²SCAN+rVV10": 0.85, "optB88-vdW": 0.92, "RPBE": 2.52, "signs": "agree"}, "entrance": "PET-MAD pressed the molecule through the layer onto the slab and lifted it off in several ways, and DFT relaxed only the highest point of the lowest one or two, with the height of its centre held and springs that keep its bonds from stretching far, which can raise it. A point whose layer then moved by over 0.8 Å is passed over, so the easiest way in may be lower. It lay 3.1 Å from the slab, and at -0.69 eV against the free molecule in rev-vdW-DF2. So no clear barrier over the gas was seen, but the potential may hide one further in. The layer moved by up to 0.4 Å in that relaxation, so a point further in may lie higher.", "rates": {"about": "By transition-state theory, at kT/h over the highest in free energy of the top and the two sides, with no tunnelling, diffusion or count of equivalent paths. Where two fragments meet, a constant is per site, and is to be multiplied by both coverages. The adsorbate's atoms vibrate harmonically on a rigid slab, with imaginary modes and those under 50 cm⁻¹ raised to that, which understates the entropy of what is loosely bound. They leave out the layer's own vibrations and the entropy of its arrangements. The products apart have no energy here, so no rise to them is counted.", "°C": [200, 300, 400], "forward": {"rev-vdW-DF2_zero_point_change_to_the_top_eV": -0.19, "rev-vdW-DF2_prefactor_over_the_top_at_300_°C_per_s": "5.2e+12", "log10_rate_constant_per_s": {"rev-vdW-DF2": [-4.8, -1.7, 0.5], "r²SCAN+rVV10": [-6.6, -3.2, -0.7], "optB88-vdW": [-3.8, -0.9, 1.2], "RPBE": [-10.8, -6.7, -3.7], "range": [7.0, 5.8, 4.9], "range_without_RPBE": [2.8, 2.3, 1.9]}}, "from_the_gas": {"about": "Of an ideal gas that is trapped at every collision, and then either leaves or takes this step, on 15 sites a nm². It assumes a free way to where the path begins, which may be a ready hole in the layer, so the real chance may be orders of magnitude lower.", "collisions_per_site_and_s_at_10_Pa": [4100.0, 3800.0, 3500.0], "log10_chance_per_collision_if_the_way_in_is_free": {"rev-vdW-DF2": [0.0, -0.4, -1.2], "r²SCAN+rVV10": [0.0, 0.0, -0.1], "optB88-vdW": [0.0, 0.0, 0.0], "RPBE": [-35.9, -30.8, -27.2], "range": [35.9, 30.8, 27.2], "range_without_RPBE": [0.0, 0.4, 1.2]}}}, "in_rev-vdW-DF2": {"apart": {"Cu(hfac)(cod)*": "Cu to 3 Al; O to 1 Al (×2); C to 1 Al"}, "along_the_path": {"before": {"eV_against_the_top_on_the_structures_mesh": -1.79, "parting_C6–H8_Å": 1.1, "bonded": "Cu to 3 Al; O to 1 Al (×2); C to 1 Al"}, "top": {"eV_against_the_top_on_the_structures_mesh": 0.0, "parting_C6–H8_Å": 1.98, "bonded": "Cu to 3 Al; H to 1 Al; O to 1 Al (×2); C to 1 Al"}, "after": {"eV_against_the_top_on_the_structures_mesh": -0.18, "parting_C6–H8_Å": 3.33, "bonded": "Cu to 3 Al; H to 1 Al; O to 1 Al (×2); C to 1 Al"}}, "at_the_top": {"bonds_to_the_slab_Å": {"Cu1–Al(s)": [2.38, 2.53, 2.75], "H8–Al(s)": [1.67], "O22–Al(s)": [1.82], "C23–Al(s)": [2.16], "O27–Al(s)": [1.84]}, "own_bonds_Å": {"Cu1–C2": 2.07, "Cu1–C4": 2.38, "C2–C4": 1.41, "C4–C6": 1.41, "C6–C9": 1.5, "C9–C12": 1.52, "C12–C14": 1.34, "C14–C16": 1.5, "C2–C19": 1.51, "C16–C19": 1.54, "O22–C23": 1.42, "C23–C24": 1.47, "C24–C26": 1.36, "Cu1–O27": 2.19, "C26–O27": 1.35, "C26–C28": 1.53, "C28–F29": 1.36, "C28–F30": 1.36, "C28–F31": 1.35, "C23–C32": 1.52, "C32–F33": 1.37, "C32–F34": 1.37, "C32–F35": 1.35}, "bader_charge_e": -3.01, "bader_charges_e": {"Cu1": -0.23, "C2": -0.13, "C4": -0.05, "C6": -0.01, "C9": 0.06, "C12": -0.04, "C14": -0.03, "C16": 0.05, "C19": 0.06, "O22": -1.28, "C23": 0.08, "C24": -0.06, "C26": 0.53, "O27": -1.33, "C28": 1.71, "F29": -0.62, "F30": -0.65, "F31": -0.64, "C32": 1.69, "F33": -0.64, "F34": -0.63, "F35": -0.65}, "work_function_eV": {"the_layer_alone": 5.11, "with_it": 4.49}, "wavenumbers_cm-1": "479i 47 57 59 65 70 77 81 89 96 99 100 107 116 125 155 163 166 173 193 214 231 266 274 296 332 332 339 340 351 358 374 402 445 473 485 487 512 543 551 593 601 618 655 679 684 699 711 726 761 782 799 828 849 859 860 887 893 945 949 953 966 1000 1025 1027 1034 1039 1069 1081 1086 1127 1137 1160 1168 1187 1212 1218 1236 1251 1262 1301 1337 1341 1356 1377 1382 1403 1432 1438 1478 1496 1588 1643 2900 2921 2977 3009 3020 3031 3044 3055 3060 3097 3106 3130", "to_the_nearest_spectators_Å": ["H3–F(l) 2.31", "F35–F(l) 2.60", "Cu1–F(l) 3.03"]}}, "notes": ["Cu(hfac)(cod)* is bound differently on the clean face (Cu to 1 Al; O to 1 Al; C to 1 Al; O to 2 Al), so the two faces' values are of unlike states.", "In RPBE the reactant lies above the free molecule at this structure, so barriers and rates from that state mean little there."], "doubts": ["Some of these results are doubtful; see the notes after them."], "notes_on_the_results": {"doubts": ["Cu(hfac)(cod)*, with the layer, moves an atom of the slab by about 0.82 Å, so it doesn't simply lie on the face as that was cut.", "In rev-vdW-DF2 1 of 7 starts of Cu(hfac)(cod)* didn't stay as they were. The lowest of those became Cu(cod)* + hfac*, 0.78 eV above the given state, which may be short-lived.", "On PET-MAD 18 of 112 starts of Cu(hfac)(cod)* broke up, so it may split where it reaches the slab, as most of those starts put it in a ready hole in the layer. Its state is only the lowest that stayed whole.", "In rev-vdW-DF2 4 of 5 starts of Cu(hfac)(cod)* on the clean face didn't stay as they were. The lowest of those became Cu(cod)* + hfac*, 0.62 eV below the given state, which may be short-lived.", "On PET-MAD 19 of 112 starts of Cu(hfac)(cod)* on the clean face broke up, so it may split as it lands. Its state is only the lowest that stayed whole.", "The top, with the layer, moves an atom of the slab by about 1.04 Å, so it doesn't simply lie on the face as that was cut."]}, "run_times": ["a search for a fragment's layers with the learned potential PET-MAD (208 atoms): 3,384 s on 16 vCPUs (AMD EPYC).", "anneals by molecular dynamics, and relaxations with a learned potential, and not DFT (152 atoms): 115 s on one shared H100.", "relaxations with a learned potential, and not DFT (152 atoms): 2 s on one shared H100.", "rev-vdW-DF2 relaxation of a slab in our DFT code, 5 runs (152 atoms): 135 to 264 s each on 16 vCPUs (AMD EPYC).", "rev-vdW-DF2 single point on a slab in our DFT code, with a search for lower electronic states, 2 runs (152 atoms): 69 to 231 s each on 16 vCPUs (AMD EPYC).", "a search for a fragment's poses with the learned potential PET-MAD (145 atoms): 3,083 s on 16 vCPUs (AMD EPYC).", "a search for a step's saddles with the learned potential PET-MAD, 3 runs (145 to 187 atoms): 3,353 to 4,793 s each on 16 vCPUs (AMD EPYC, Intel Xeon).", "a search for a fragment's poses among spectators with the learned potential PET-MAD (187 atoms): 4,496 s on 16 vCPUs (AMD EPYC).", "rev-vdW-DF2 search for a saddle and its ends in our DFT code, with the learned potential PET-MAD choosing the steps, 2 runs (187 atoms): 4,449 to 5,436 s each on 16 vCPUs (Intel Xeon).", "a run of our DFT code that needed more memory, 2 runs (152 to 187 atoms): 260 to 325 s each on 16 vCPUs (AMD EPYC).", "rev-vdW-DF2 single point on a slab in our DFT code, with a search for lower electronic states, 2 runs (152 to 187 atoms): 236 to 367 s each on 32 vCPUs (AMD EPYC).", "r²SCAN+rVV10 single point on a slab in our DFT code, with a search for lower electronic states, 2 runs (152 to 187 atoms): 349 to 515 s each on 16 vCPUs (AMD EPYC, Intel Xeon).", "optB88-vdW single point on a slab in our DFT code, with a search for lower electronic states, 2 runs (152 to 187 atoms): 121 to 144 s each on 16 vCPUs (AMD EPYC).", "RPBE single point on a slab in our DFT code, with a search for lower electronic states, 2 runs (152 to 187 atoms): 83 to 99 s each on 16 vCPUs (AMD EPYC).", "rev-vdW-DF2 force constants of an adsorbate by finite differences in our DFT code, 6 runs (187 atoms): 854 to 1,162 s each on 16 vCPUs (AMD EPYC)."]}